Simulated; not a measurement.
{"formula": "RhSe2", "space_group": "Pa-3", "property": "surface energy and work function", "of": {"face": "(1 1 1)", "termination": "3 Se, with Se at 0.85 Å beneath it as cut"}, "method": {"name": "r²SCAN on a slab", "program": "dft", "known_error": "In our r²SCAN tests, work functions were 0.2 eV too low on average and up to 0.7 (37 faces of 16 crystals), and five elements' mean surface energies within 21% of measurement; compounds' are untested."}, "notes": ["The surface stress is rough: in our test on one face of a metal, it went from 0.8 to 1.9 N/m with the mesh and the thickness.", "The cut breaks 9.5 Rh–Se (2.51 Å) and 6.3 Se–Se (2.56 Å) bonds per nm², for the two new faces together.", "The slab is bare and stoichiometric. A learned potential (PET-OMat) chose its cut and starting positions, from which r²SCAN relaxed it. A reconstruction may have been missed, and no other thickness was tried.", "The remaining notes are on the crystal's structure and ground state.", "A real form can lie above another if it is made at high pressure or temperature. DFT can also misrank two forms, as r²SCAN puts rutile above anatase, and hcp Co above bcc."], "caution": "The crystal's structure or ground state is in some doubt; see the notes after the results.", "structure": {"cell": {"a": 6.049}, "sites": [["Rh", "4a", 0, 0, 0], ["Se", "8c", 0.3778, 0.3778, 0.3778]], "relaxed_in": "r²SCAN", "starting_structure": "a calculated one from the Materials Project", "slab": {"atoms": 36, "thickness_A": 10.5, "surface_cell": {"a": 8.56, "b": 8.56, "gamma": 60.0}}}, "values": {"surface_energy_J_per_m2": 0.61, "work_function_eV": 5.62, "tensile_surface_stress_averaged_over_directions_N_per_m": 1.7, "outer_atoms_move_out_from_slab_middle_A": {"Se": -0.24}}, "ground_state": {"method": "r²SCAN", "program": "dft", "energy_above_hull_meV_per_atom": 62, "magnetic_order": "none"}, "notes_on_the_results": {"notes": ["The remaining notes are on the crystal's structure and ground state.", "The crystal lies 62 meV per atom above another structure of this formula, one from the Materials Project in space group Pnma."]}, "run_times": {"this_property": ["The learned potential PET-OMat, first guess at the structure, which DFT may not use (12 atoms): 10 s on 4 vCPUs (AMD EPYC).", "The learned potential PET-OMat, screening and relaxations of candidate slabs, 3 runs (at most 112 atoms): from 93 s (1 face) to 2.6 min (8 faces) on 16 vCPUs (AMD EPYC), summing to 5.8 min.", "r²SCAN relaxation in a fixed cell (24 atoms, 36 k-points, cell with vacuum, 6 steps): 91 s on 4 vCPUs (Intel Xeon 6975P-C).", "r²SCAN relaxation in a fixed cell (36 atoms, 30 k-points, cell with vacuum, 7 steps): 6 s on one H100 GPU.", "r²SCAN relaxation in a fixed cell (36 atoms, 25 k-points, cell with vacuum, 6 steps): 17 s on 16 vCPUs (AMD EPYC).", "r²SCAN single point, 4 runs: from 56 s (12 atoms, 1,008 k-points) to 4.3 min (24 atoms, 81 k-points, cell with vacuum) on 4 vCPUs, summing to 9.1 min.", "r²SCAN single point, 2 runs: 18 s (36 atoms, 49 k-points, cell with vacuum) and 46 s (12 atoms, 931 k-points) on 16 vCPUs (AMD EPYC).", "Together these used 2.6 vCPU-hours and 6 s of an H100.", "These runs were for 3 cuts of its faces together."]}}